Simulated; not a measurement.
{"formula": "TiW", "space_group": "Fd-3m", "property": "magnetic ordering temperature, exchange couplings and magnons", "method": {"name": "r²SCAN linear response, with a classical Monte Carlo", "program": "The DFT code and UppASD 6.0.2"}, "notes": ["The spins are turned slightly, with all the electrons free to relax, and the energy is mapped on E = −Σ J e·e over pairs of unit vectors, so a positive J favours parallel spins.", "The Curie–Weiss temperature is much rougher than an ordering temperature, and can have the wrong sign where couplings compete.", "A coupling's neighbours are the number of such pairs that an atom of its first site has, on average.", "The values leave out spin–orbit coupling.", "The remaining notes are on the crystal's structure and ground state.", "r²SCAN can give a metal moments that are too large, or that the real one lacks, and can choose the wrong order."], "caution": "Some of these results are doubtful; see the notes after them.", "values": {"curie_temperature_K": 166, "mean_field_temperature_K": 354, "curie_weiss_temperature_K": 354, "model_keeps_the_order": true, "magnon_bandwidth_meV": 557, "mean_spins_with_what_they_induce_μB": {"Ti": 0.88}, "chief_couplings": [{"pair": "Ti–Ti", "distance_Å": 2.76, "neighbours": 4, "J_meV": 27.7}, {"pair": "Ti–Ti", "distance_Å": 4.5, "neighbours": 12, "J_meV": -1.2}, {"pair": "Ti–Ti", "distance_Å": 5.28, "neighbours": 12, "J_meV": 1.2}, {"pair": "Ti–Ti", "distance_Å": 6.37, "neighbours": 6, "J_meV": -5.6}, {"pair": "Ti–Ti", "distance_Å": 6.94, "neighbours": 12, "J_meV": 0.44}, {"pair": "Ti–Ti", "distance_Å": 7.8, "neighbours": 24, "J_meV": 0.34}]}, "structure": {"origin_choice": 2, "cell": {"a": 6.366}, "sites": [["Ti", "8a", 0.125, 0.125, 0.125], ["W", "8b", 0.375, 0.375, 0.375]], "relaxed_in": "r²SCAN", "starting_structure": "an ordered model of a disordered alloy, made by putting other elements into a structure from the Materials Project or the Crystallography Open Database and relaxing it with the learned potential PET-OMat"}, "ground_state": {"method": "r²SCAN", "program": "dft", "energy_above_hull_meV_per_atom": 36, "magnetic_order": "ferromagnetic"}, "notes_on_the_results": {"notes": ["In this calculation it is a metal. The moment on W (0.11 μB) counts as induced, and not as a spin. Induced moments are by Hirshfeld's partitioning.", "All of one atom's couplings add up to: Ti +91.6 meV. The model fades them out between 12 and 24 Å, and each sum is of the faded ones, though the chief couplings are given whole.", "In the model this order is stable against every small turn, so no spiral, canting or other order lies lower.", "Moments this small change their size as they turn, which the model leaves out, so the temperatures may be wrong by a factor of two or more. Couplings that oppose this order cancel 45% of those that favour it. The Monte Carlo's figure is sensitive to errors in that share.", "The magnons are from linear spin-wave theory without anisotropy, and the stiffness D of ħω = Dq² is 131 meV Å². That is an exchange stiffness A of 1.4 pJ/m. But the long waves depend too much on distant couplings for that to be given as a value. The higher magnons would be broadened by the electrons' spin flips. The model holds these small moments at a fixed size, so its magnons may be far off.", "The response is on a k-mesh of 1,331 points, with a smearing of 0.1 eV.", "A metal's distant couplings converge slowly. In our test on 142 metals of up to 16 atoms, by the force theorem, a k-mesh 1.5 times as fine, with the couplings faded out by 36 Å, changed the mean-field temperature by a median 1%. It changed those stiffnesses and magnon speeds that we would give as values by a median 3%, and one in ten by over 14%, and it reversed the order's stability against small turns in 9 of the metals."]}, "run_times": {"this_property": ["r²SCAN single point (4 atoms, 6×6×6 k-mesh, spin-polarised, light settings): 5 s on 4 vCPUs (AMD EPYC).", "r²SCAN single point with exchange couplings (4 atoms, 11×11×11 k-mesh, spin-polarised): 16 min on 4 vCPUs (Intel Xeon).", "UppASD, classical Heisenberg Monte Carlo temperature scan with the model's ground state and spin waves (2 spins and 1,862 couplings per cell, supercells of some thousands of spins): 6.4 min on 4 vCPUs (AMD EPYC).", "Together these used 90 vCPU-minutes."]}}